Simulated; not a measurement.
{"formula": "RuRh2Pt", "space_group": "I4/mmm", "property": "band gap", "method": {"name": "HSE06, without phonons or spin–orbit coupling", "program": "dft", "known_error": "In our tests HSE06 closed several narrow gaps, of up to 0.3 eV, and an optical one of 0.75 eV. A zero can also be false where the real crystal has a lower symmetry."}, "values": {"band_gap_eV": 0.0, "band_gap_with_spin_orbit_eV": null}, "structure": {"cell": {"a": 3.822, "c": 7.68}, "sites": [["Ru", "2a", 0, 0, 0], ["Rh", "4d", 0, 0.5, 0.25], ["Pt", "2b", 0, 0, 0.5]], "relaxed_in": "r²SCAN", "starting_structure": "a calculated one from the Alexandria database"}, "ground_state": {"method": "r²SCAN", "program": "dft", "energy_above_hull_meV_per_atom": 32, "band_gap_eV": 0.0, "band_gap_with_spin_orbit_eV": 0.0, "magnetic_order": "none"}, "notes_on_the_results": {"notes": ["HSE06 with spin–orbit coupling wasn't run, since so plain a metal would have no gap with it either.", "The remaining notes are on the crystal's structure and ground state.", "The crystal lies 32 meV per atom above another structure of this formula, one from our own calculations in space group P4/mmm."]}, "run_times": {"this_property": ["HSE06 single point with band energies (4 atoms, 245 k-points, bands at 8 k-points): 16 s on 16 vCPUs (Intel Xeon)."]}}